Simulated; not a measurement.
{"formula": "Sr2Au2Sb", "space_group": "C2/m", "property": "relaxed structure and formation energy", "method": {"name": "r²SCAN+rVV10", "program": "dft"}, "notes": ["A learned potential took the relaxation's first steps, and DFT finished it. No distortion of lower symmetry was looked for, except any that an order of spins or orbitals brings, so the crystal may be unstable against one.", "The values with spin–orbit coupling rest on a further run, with no atom moved. All the others leave it out.", "The hull is built from a list of measured and predicted phases of these elements, in the same method. Most of those were relaxed by a learned potential and then loosely by DFT, which in a few left the potential's cell as it was.", "In our tests the cohesive energies of 22 transition metals missed by 0.4 eV per atom on average, and a compound carries its elements' errors in proportion.", "The states at the Fermi level are averaged over about 0.1 eV.", "A label such as Sr1 counts that element's sites, in the structure's order.", "The formation energy is relative to fcc Sr (ferromagnetic in r²SCAN+rVV10, unlike the real metal; the moments lower that metal by about 8 meV per Sr atom), fcc Au and rhombohedral Sb.", "Our list of phases has no other structure of this formula, so none was compared."], "structure": {"cell": {"a": 11.661, "b": 4.574, "c": 12.141, "beta": 117.43}, "sites": [["Sr", "4i", 0.0482, 0, 0.3622], ["Sr", "4i", 0.1941, 0, 0.1005], ["Au", "4i", 0.3726, 0, 0.4153], ["Au", "4i", 0.4738, 0, 0.1062], ["Sb", "4i", 0.2645, 0, 0.6833]], "relaxed_in": "r²SCAN+rVV10", "before_relaxation": {"source": "a calculated one from the Alexandria database", "space_group": "C2/m", "cell": {"a": 11.795, "b": 4.623, "c": 12.408, "beta": 117.49}, "sites": [["Sr", "4i", 0.0495, 0, 0.365], ["Sr", "4i", 0.1937, 0, 0.1016], ["Au", "4i", 0.372, 0, 0.415], ["Au", "4i", 0.4718, 0, 0.1051], ["Sb", "4i", 0.2661, 0, 0.6844]]}}, "values": {"formation_energy_eV_per_atom": -0.86, "energy_above_hull_meV_per_atom": 96, "cohesive_energy_eV_per_atom": 3.72, "band_gap_eV": 0.0, "states_at_fermi_level_per_eV_per_atom": 0.35, "unenhanced_sommerfeld_coefficient_mJ_per_K2_per_mol_of_atoms": 0.82, "density_g_per_cm3": 7.98, "volume_Å3_per_atom": 28.74, "magnetic_order": "none", "formation_energy_with_spin_orbit_eV_per_atom": -0.856, "band_gap_with_spin_orbit_eV": 0.0, "states_at_fermi_level_with_spin_orbit_per_eV_per_atom": 0.35, "dimensions_of_bonding": 3, "is_polar": false, "nearest_neighbours_Å": {"Au–Au": 2.73, "Au–Sb": 2.73, "Sr–Au": 3.23}, "neighbours": {"Sr1": "7 Au (4 at 3.33, 1 at 3.53 and 2 at 3.63 Å) and 4 Sb (2 at 3.38, 1 at 3.43 and 1 at 3.54 Å)", "Sr2": "6 Au at 3.23 to 3.46 Å, 2 Sb at 3.34 Å and 3 Sr (2 at 3.98 and 1 at 4.03 Å)", "Au1": "1 Au at 2.73 Å, 2 Sb at 2.73 Å and 6 Sr (4 at 3.33, 1 at 3.41 and 1 at 3.53 Å)", "Au2": "1 Au at 2.91 Å, 1 Sb at 2.94 Å and 7 Sr at 3.23 to 3.63 Å", "Sb": "3 Au (2 at 2.73 and 1 at 2.94 Å) and 6 Sr at 3.34 to 3.54 Å"}, "lowest_mixture_of_other_formulas": [{"formula": "SrAu2", "space_group": "Imma", "share_of_atoms": 0.48, "formation_energy_eV_per_atom": -0.754, "structure_is_from": "the Materials Project"}, {"formula": "Sr4Sb3", "space_group": "Pbam", "share_of_atoms": 0.28, "formation_energy_eV_per_atom": -1.261, "structure_is_from": "OQMD"}, {"formula": "SrAuSb", "space_group": "P6_3/mmc", "share_of_atoms": 0.24, "formation_energy_eV_per_atom": -1.002}], "energy_above_that_mixture_meV_per_atom": 96}, "notes_on_the_results": {"notes": ["No lower state came from starting with parallel spins."], "on_the_method": {"known_error": "On compounds with a large volume per atom in our tests, it missed measured formation enthalpies by 0.06 eV per atom and volumes by 1.7% on average. Its competing phases and elements may have used any of our builds. Put on one zero, their energies agreed within 0.13 meV per atom in nine of ten, but about one magnetic run in fifty ended in another state."}}, "run_times": {"relaxation_and_ground_state": ["The learned potential PET-MAD, first guess at the structure, which DFT may not use (10 atoms): 13 s on 4 vCPUs (AMD EPYC).", "r²SCAN+rVV10 single point, 2 runs (10 atoms): 27 s (128 k-points, light settings) and 29 s (40 k-points, spin-polarised) on 4 vCPUs (Intel Xeon).", "r²SCAN+rVV10 single point, 3 runs (10 atoms): from 13 s (128 k-points, spin-polarised, light settings) to 21 s (384 k-points) on 16 vCPUs, summing to 50 s.", "r²SCAN+rVV10 relaxation (10 atoms, 128 k-points, 6 steps): 25 s on 16 vCPUs (Intel Xeon).", "r²SCAN+rVV10 single point with band energies (10 atoms, 200 k-points, bands at 253 k-points): 18 s on 16 vCPUs (AMD EPYC).", "r²SCAN+rVV10 single point with density of states (10 atoms, 100 k-points, 800-point k-mesh for the density of states): 28 s on 16 vCPUs (Intel Xeon).", "r²SCAN+rVV10+SOC single point with density of states (10 atoms, 100 k-points, 800-point k-mesh for the density of states): 94 s on 16 vCPUs (Intel Xeon).", "Together these used 62 vCPU-minutes."]}}